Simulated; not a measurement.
{"formula": "Ba3SrSb3", "space_group": "P2_13", "property": "orbital make-up of the electronic states", "method": {"name": "r²SCAN+rVV10, with Löwdin's projections of the states", "program": "our DFT code", "known_error": "In our tests on 61 crystals, our DFT code and VASP agreed within 0.05 eV on a centre and 1 point on a share nine times in ten, but another choice of orbitals often changes a share by 10 to 60% of itself, and typically moves a centre by 0.1 eV, or by 0.3 for an early metal's d and 0.7 for a metal's p."}, "notes": ["Our DFT code projects the states on free atoms' orbitals, made orthogonal by Löwdin's method, and our own script averages over energy, so counts and shares are approximate.", "A shell's centre is the mean energy of the middle 80% of its filled states, over all its element's atoms, and its marks are the means around their 10% and 90% points. Its count includes its share of the bonds, so a formally empty shell has one too.", "Energies are from the Fermi level, and states are counted down to −17 eV. A shell may have gaps between its marks, so its centre is a mean and needn't be a level. Weight in a distant band can pull a mark far out, and the centre too.", "Densities of states are of both spins, and are converged to about 5%, except beside narrow peaks and in dips. Those at the Fermi level are averaged over about 0.1 eV, so beside a steep edge they take in its tail.", "The rest of the states lies in shells that aren't named, such as most elements' outer s, or in no orbital, as between the atoms. Most metals' empty p shells aren't projected on, so their neighbours' counts and shares take in part of that weight.", "The empty d shells of Ba and Sr are projected on for the shares, and not for the counts.", "The d shells of Ba and Sr are wide enough to take in part of the neighbours' states, so their weight at the Fermi level can be too high.", "These states are calculated without spin–orbit coupling, which would split Ba 5p and Sb 5p."], "caution": "The crystal's structure or ground state is in some doubt; see the notes after the results.", "structure": {"cell": {"a": 10.327}, "sites": [["Ba", "4a", 0.0743, 0.0743, 0.0743], ["Ba", "4a", 0.3215, 0.3215, 0.3215], ["Ba", "4a", 0.5739, 0.5739, 0.5739], ["Sr", "4a", 0.8232, 0.8232, 0.8232], ["Sb", "12b", 0.0051, 0.7503, 0.1203]], "relaxed_in": "r²SCAN+rVV10", "starting_structure": "a calculated one from the Alexandria database"}, "values": {"filled_shells": {"Ba 5p": {"electrons_per_atom": 6.0, "centre_eV": -13.12, "lower_mark_eV": -13.5, "upper_mark_eV": -12.9}, "Sb 5s": {"electrons_per_atom": 1.8, "centre_eV": -7.73, "lower_mark_eV": -8.0, "upper_mark_eV": -7.6}, "Sb 5p": {"electrons_per_atom": 4.8, "centre_eV": -0.85, "lower_mark_eV": -1.8, "upper_mark_eV": -0.2}}, "states_at_the_fermi_level_per_eV_per_atom": 1.02, "mean_states_per_eV_per_atom_in_ranges_from_the_fermi_level": {"−1.5 to 0 eV": 1.31, "−0.3 to 0 eV": 1.26, "0 to 0.3 eV": 0.47, "0 to 1.5 eV": 0.1}, "shares_at_the_fermi_level_percent": {"Sb 5p": 76, "Ba 5d": 14, "Sr 4d": 6, "the rest": 4}, "states_at_the_fermi_level_per_eV_per_atom_of_its_element": {"Ba 5d": 0.35, "Sr 4d": 0.41, "Sb 5s": 0.01, "Sb 5p": 1.81}}, "ground_state": {"method": "r²SCAN+rVV10", "program": "our DFT code", "energy_above_hull_meV_per_atom": 44, "magnetic_order": "none"}, "notes_on_the_results": {"notes": ["Within 1.5 eV of the Fermi level the density of states, per eV and atom and averaged over about 0.1 eV, is highest (1.81) at −0.90 eV. It stays above half of that from −1.18 to +0.03 eV. Within 1.5 eV of the Fermi level it is lowest (0.000) at +1.10 eV.", "The remaining notes are on the crystal's structure and ground state.", "The ground state's Fermi level lies about 0.4 eV below a gap of about 1.3 eV, with 4 holes between them for every 28 atoms.", "Spin–orbit coupling takes the ground state's density of states at the Fermi level from 1.02 to 0.75 per eV per atom. So large a change may come from a sharp peak, and is then unreliable."]}, "run_times": {"this_property": ["Our DFT code, r²SCAN+rVV10 single point with density of states, 2 runs (28 atoms, 4×4×4 k-mesh, 7×7×7 k-mesh for the density of states): 3.4 to 3.5 min each on 16 vCPUs (Intel Xeon).", "Of these, the runs added for the analysis of the shells (methods run: r²SCAN+rVV10) used 54 vCPU-minutes.", "Of these, the runs added for the analysis of the Fermi level (methods run: r²SCAN+rVV10) used 55 vCPU-minutes.", "A calculation may also rest on runs that weren't added for it."]}}